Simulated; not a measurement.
{"formula": "Y3IrAl3SnGe", "space_group": "P-6", "property": "electric field gradients and quadrupole couplings", "method": {"name": "r²SCAN", "program": "our DFT code", "known_error": "In our tests on 74 crystals, 83 quadrupole couplings of various elements lay typically 10% from the measured ones, and within 25% four times in five, though small ones can be far off."}, "notes": ["The gradients are for atoms at rest. Vzz is the tensor's principal value of largest size. A coupling is the size of eQVzz/h, for the isotope's tabulated quadrupole moment Q (Stone, IAEA, INDC(NDS)-0833, 2021). The gradients are calculated with harder PAW data than usual, which can change the gradients at elements other than Ir by about a tenth.", "Spin–orbit coupling is left out, which can move the gradients at and beside Ir and Sn. In our tests it moved some heavy elements' by next to nothing, and Bi's in Bi₂Se₃ by over half.", "The gradient at Ir is less sure than the known error says. In our repeats of gradients over 0.3 × 10²¹ V/m² that passed our other checks, our DFT code's and VASP's sizes differed by over a quarter at 17 of 48 sites of Ni and 12 of 44 of Ir, against 4% of all others."], "caution": "Some of these results are doubtful; see the notes after them.", "structure": {"cell": {"a": 7.104, "c": 4.27}, "sites": [["Y", "3j", 0.4113, 0.0106, 0], ["Ir", "1a", 0, 0, 0], ["Al", "3k", 0.2246, 0.2198, 0.5], ["Sn", "1d", "1/3", "2/3", 0.5], ["Ge", "1f", "2/3", "1/3", 0.5]], "relaxed_in": "r²SCAN", "starting_structure": "a calculated one from the Open Quantum Materials Database"}, "values": {"sites": {"Y": {"Vzz_1e21_V_per_m2": 2.56, "asymmetry": 0.39}, "Al": {"Vzz_1e21_V_per_m2": -3.08, "asymmetry": 0.32, "isotope": "27Al", "quadrupole_coupling_size_MHz": 10.9, "highest_NQR_line_MHz": 3.21}, "Sn": {"Vzz_1e21_V_per_m2": -14.7, "asymmetry": 0.0}, "Ge": {"Vzz_1e21_V_per_m2": -9.99, "asymmetry": 0.0, "isotope": "73Ge", "quadrupole_coupling_size_MHz": 47.4, "highest_NQR_line_MHz": 7.89}}}, "ground_state": {"method": "r²SCAN", "program": "our DFT code", "energy_above_hull_meV_per_atom": 33, "magnetic_order": "none"}, "notes_on_the_results": {"notes": ["By Löwdin's projections, Ir's d orbitals hold 8.09 electrons, and dxy + dx²−y² − (dxz + dyz)/2 − dz² is +0.15, with z along the axis of Vzz. These counts move charge from anions to cations, so they compare only between sites with like neighbours, and to about 0.03 electron. A positive imbalance makes Vzz more positive, but uneven p orbitals, which aren't counted, often outweigh it.", "At Y, Al, Sn and Ge, a coarser mesh of k-points may change the gradient by up to a quarter, or by 0.04 × 10²¹ V/m² where it is small."]}, "run_times": {"this_property": ["Our DFT code, r²SCAN single point with electric field gradients, 2 runs (9 atoms, 800 eV cutoff): 56 s (1,215 k-points) and 87 s (2,736 k-points) on 16 vCPUs (Intel Xeon).", "Our DFT code, r²SCAN single point (9 atoms, 588 k-points): 50 s on 4 vCPUs (Intel Xeon).", "Together these used 41 vCPU-minutes."]}}